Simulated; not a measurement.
{"material": "amorphous SiO₂/largely crystalline HfO₂ with an oxide layer of 50% Y and 50% Zr", "family": "dipole layers between amorphous silica and largely crystalline hafnia", "design": {"dopant": "Y", "codopant": "Zr", "share": 50}, "added_cations_1e14_per_cm2": {"Y": 3.63, "Zr": 3.63}, "method": "Learned potentials made this structure. NEP89 quenched the two films, and PET-MAD relaxed them, and then, with every mass set to 25 u, melted the middle of the stack at 5000 K, held it at 3200 K for 4.5 ps, cooled it to 1400 K in 9 ps and then to 100 K, and relaxed it. r²SCAN at 500 eV (PAW, Γ point, dipole correction) then relaxed it for up to 12 steps, towards 0.12 eV/Å. Atoms tagged 0 stayed where the potentials put them, and those tagged 2 moved as one body. The undoped stacks' and crystalline oxides' values were calculated beforehand in the DFT code, with the same PAW files. A threshold shift is the vacuum step of a blank, which is the same stack with a layer of HfO₂, less this stack's.", "check_against_measurements": "This method missed its check: for six elements, differences between mean shifts were 0.32 V off, where 0.25 was allowed and predicting no change gives 0.44. That supports a large change's direction, and not its size. The other quantities are unchecked. Measured with Y alone, in other stacks: −0.14 V for 0.1 nm of its oxide, and −0.22 V for 0.7 nm (Zheng et al., IEEE Transactions on Electron Devices, 2022). No measured shift was compared for Zr.", "limits": "There is no silicon channel, gate metal or fixed charge, and the layer was put at the interface by hand. The potentials have no explicit long-range electrostatics. PET-MAD's energies favour large dipoles more than r²SCAN's do, so it probably exaggerates differences between layers. The slab's free faces can set its gap. The melt's height is fixed by an assumed volume for each oxide, which the added thickness mostly repeats.", "note": "This is one small glass. Its step scatters from glass to glass by 0.6 to 1.2 V, depending on the layer, so only the mean of many is a prediction. A state's shares are as the DFT code divides it among the atoms, and another division would give other shares.", "zero_of_the_shifts": "The blank only adds HfO₂ to HfO₂, which should shift nothing, yet its vacuum step lies 0.26 ± 0.05 V from that of the stack with no layer, for an unknown cause. So the zero of these shifts is unsure by about that much, and those from the blank were mostly more negative than the measured ones.", "threshold_shift_of_all_cells_V": {"mean": -0.286, "standard_error": 0.068, "cells": 128, "mean_from_the_stack_with_no_layer": -0.021}, "r2SCAN": {"vacuum_step_hafnia_less_silica_eV": -1.268, "slab_gap_eV": 4.448, "highest_filled_state_shares": {"O": 0.95, "Si": 0.0, "Hf": 0.04, "Y": 0.0, "Zr": 0.0}, "lowest_empty_state_shares": {"O": 0.41, "Si": 0.0, "Hf": 0.57, "Y": 0.0, "Zr": 0.02}, "threshold_shift_V": -0.638, "largest_force_left_eV_per_angstrom": 0.101, "dopants": {"Y": {"effective_coordination_number": 5.79, "oxygen_bond_angstrom": 2.298, "share_of_its_oxygens_on_Si": 0.6, "share_of_its_oxygens_on_Hf": 0.4}, "Zr": {"effective_coordination_number": 5.78, "oxygen_bond_angstrom": 2.115, "share_of_its_oxygens_on_Si": 0.22, "share_of_its_oxygens_on_Hf": 0.61}}, "Si_O_Si_bridges": 41, "oxygens_on_one_Si": 14, "O_O_bonds": 0}, "structure_from_the_learned_potentials": {"cell_angstrom": [10.5, 10.5, 29.0], "elements": "O O O O O Si O Si O O O O Si O Si O Si O Si O O O O Si O Si Si Si O Si O O O Si O Si Si O Si Si O O Si O O Si O Si O O O O O O O Si Si O O O O Si O O O O O O Si O O Si O Hf O O O O Hf Hf O O Hf O O Hf O O Hf O Hf O O O O O Hf O Hf O O O O O O O Hf O O O Hf Hf Hf O O Hf O Hf Hf O O O Hf Hf Hf O O O O O O Hf Hf Hf O O Hf O O O O O O Hf O O O O O O Y Y Zr O Y O Zr Y O O Zr O O Zr O O", "tags": "0001011101010110011000000001011011100000001011011100110001011111101111011222212112112211212122221211222212212112211212122211112221121112111112121111111111111111111111", "positions_angstrom": [[1.98, 3.914, 7.797], [7.871, 2.614, 7.914], [5.545, 5.747, 6.419], [4.894, 8.057, 10.175], [4.013, 0.08, 5.838], [0.878, 1.666, 11.677], [3.564, 5.617, 9.688], [2.264, 5.806, 10.629], [9.98, 6.447, 5.037], [2.481, 4.896, 11.966], [4.756, 4.007, 8.186], [2.968, 9.374, 14.888], [0.583, 4.335, 8.526], [6.979, 9.629, 9.737], [3.588, 8.454, 11.07], [0.914, 9.46, 8.776], [7.845, 2.907, 6.299], [10.182, 6.908, 12.743], [2.01, 0.022, 9.37], [8.814, 4.104, 5.778], [8.344, 1.584, 5.464], [6.611, 7.559, 8.096], [1.002, 4.284, 5.383], [5.262, 9.753, 6.454], [1.362, 9.98, 6.262], [8.335, 0.04, 5.986], [10.143, 5.045, 5.877], [7.956, 10.358, 10.784], [5.351, 8.254, 5.831], [7.745, 1.659, 15.586], [8.989, 9.113, 11.323], [2.798, 0.661, 8.09], [6.204, 1.985, 15.402], [4.346, 9.498, 13.959], [4.334, 3.404, 13.315], [9.176, 7.733, 5.675], [5.084, 4.227, 6.617], [10.095, 8.07, 6.972], [2.203, 3.553, 6.208], [0.196, 9.522, 7.327], [6.27, 3.27, 6.049], [4.989, 9.603, 8.041], [3.348, 3.526, 12.09], [9.394, 0.018, 7.241], [8.639, 1.176, 10.031], [4.684, 4.468, 9.711], [2.123, 1.965, 5.904], [7.515, 4.947, 11.071], [4.268, 0.583, 13.557], [6.034, 5.024, 10.413], [6.756, 10.362, 6.326], [8.835, 9.25, 5.057], [2.357, 7.38, 11.0], [4.087, 8.632, 12.596], [10.26, 2.956, 8.699], [2.582, 0.539, 6.491], [6.294, 7.138, 6.548], [3.002, 9.831, 10.436], [7.734, 7.048, 5.867], [7.636, 4.169, 12.507], [8.349, 3.981, 10.061], [8.857, 7.614, 12.133], [8.86, 2.394, 20.24], [2.705, 8.014, 17.918], [2.292, 2.28, 12.262], [10.331, 5.324, 7.479], [4.152, 3.258, 10.676], [0.952, 5.225, 9.852], [8.768, 2.627, 9.256], [8.029, 6.507, 11.241], [3.7, 4.014, 5.8], [5.872, 8.68, 9.048], [3.363, 10.463, 18.656], [1.76, 7.39, 22.436], [5.258, 0.707, 23.963], [0.01, 1.02, 22.137], [5.257, 3.514, 23.901], [1.838, 4.41, 16.625], [8.761, 2.14, 22.43], [5.199, 1.082, 18.791], [9.663, 4.977, 14.855], [1.758, 0.707, 23.958], [3.542, 3.906, 19.793], [0.463, 2.707, 14.541], [5.262, 8.767, 23.909], [5.261, 7.391, 22.44], [0.045, 9.154, 15.075], [1.663, 4.942, 19.733], [3.511, 10.056, 23.535], [1.77, 2.36, 20.253], [0.012, 10.058, 23.533], [8.735, 7.57, 20.324], [3.51, 1.022, 22.143], [8.76, 5.955, 23.96], [5.255, 5.954, 23.963], [7.014, 8.799, 21.958], [9.44, 3.564, 13.391], [0.01, 6.274, 22.141], [10.496, 3.794, 19.827], [5.131, 7.572, 20.042], [1.758, 5.954, 23.956], [3.51, 6.274, 22.14], [1.756, 3.514, 23.896], [7.009, 6.275, 22.148], [1.764, 8.024, 20.377], [3.503, 3.544, 21.946], [0.007, 4.803, 23.525], [6.424, 10.034, 17.932], [0.01, 8.794, 21.955], [1.749, 0.729, 16.417], [1.912, 1.354, 18.361], [3.506, 4.804, 23.527], [5.259, 2.14, 22.434], [5.277, 10.145, 20.232], [5.349, 4.832, 20.033], [7.011, 10.057, 23.539], [0.552, 10.322, 18.662], [1.759, 2.139, 22.427], [6.944, 9.04, 19.845], [1.763, 8.765, 23.904], [8.758, 3.516, 23.9], [0.005, 3.545, 21.942], [8.744, 6.369, 18.552], [5.467, 6.259, 18.39], [10.401, 8.833, 19.854], [3.638, 5.43, 18.31], [7.008, 3.548, 21.948], [7.01, 1.025, 22.149], [8.762, 8.766, 23.913], [7.091, 5.073, 18.167], [8.797, 4.927, 20.036], [7.008, 4.805, 23.532], [7.049, 3.705, 19.797], [3.516, 8.801, 19.757], [10.481, 7.511, 18.385], [8.765, 0.708, 23.96], [6.742, 8.604, 16.398], [3.662, 2.495, 18.301], [5.212, 2.369, 20.361], [5.334, 7.277, 16.696], [7.316, 0.412, 12.153], [3.518, 8.798, 21.953], [1.118, 7.031, 15.99], [8.761, 7.393, 22.441], [0.577, 0.519, 12.797], [8.342, 1.979, 14.022], [8.278, 8.166, 13.583], [7.142, 7.668, 18.402], [1.185, 1.144, 10.193], [10.18, 5.047, 17.881], [5.976, 2.01, 13.275], [9.121, 10.238, 13.717], [1.714, 6.05, 17.819], [0.207, 2.536, 18.166], [2.198, 1.182, 14.328], [8.106, 0.066, 15.78], [1.67, 9.008, 16.371], [8.893, 1.152, 18.372], [8.654, 10.043, 19.792], [6.896, 2.165, 18.48], [9.867, 7.137, 14.859], [5.687, 9.175, 14.762], [8.727, 2.513, 16.529], [0.079, 3.687, 16.305], [10.301, 2.863, 11.748], [8.426, 7.38, 16.255]]}, "structure_after_r2SCAN": {"cell_angstrom": [10.5, 10.5, 29.0], "elements": "O O O O O Si O Si O O O O Si O Si O Si O Si O O O O Si O Si Si Si O Si O O O Si O Si Si O Si Si O O Si O O Si O Si O O O O O O O Si Si O O O O Si O O O O O O Si O O Si O Hf O O O O Hf Hf O O Hf O O Hf O O Hf O Hf O O O O O Hf O Hf O O O O O O O Hf O O O Hf Hf Hf O O Hf O Hf Hf O O O Hf Hf Hf O O O O O O Hf Hf Hf O O Hf O O O O O O Hf O O O O O O Y Y Zr O Y O Zr Y O O Zr O O Zr O O", "tags": "0001011101010110011000000001011011100000001011011100110001011111101111011222212112112211212122221211222212212112211212122211112221121112111112121111111111111111111111", "positions_angstrom": [[1.98, 3.914, 7.797], [7.871, 2.614, 7.914], [5.545, 5.747, 6.419], [4.869, 8.06, 10.147], [4.013, 0.08, 5.838], [0.823, 1.707, 11.554], [3.521, 5.617, 9.648], [2.236, 5.854, 10.594], [9.98, 6.447, 5.037], [2.501, 4.996, 11.959], [4.756, 4.007, 8.186], [3.017, 9.565, 14.811], [0.583, 4.335, 8.526], [6.967, 9.64, 9.713], [3.558, 8.478, 11.024], [0.914, 9.46, 8.776], [7.845, 2.907, 6.299], [10.257, 7.077, 12.588], [1.996, 0.028, 9.355], [8.814, 4.104, 5.778], [8.344, 1.584, 5.464], [6.611, 7.559, 8.096], [1.002, 4.284, 5.383], [5.262, 9.753, 6.454], [1.362, 9.98, 6.262], [8.335, 0.04, 5.986], [10.143, 5.045, 5.877], [7.924, 10.417, 10.739], [5.351, 8.254, 5.831], [7.734, 1.861, 15.415], [9.012, 9.231, 11.246], [2.798, 0.661, 8.09], [6.167, 2.026, 15.222], [4.345, 9.548, 13.829], [4.072, 3.279, 13.436], [9.176, 7.733, 5.675], [5.084, 4.227, 6.617], [10.095, 8.07, 6.972], [2.203, 3.553, 6.208], [0.196, 9.522, 7.327], [6.27, 3.27, 6.049], [4.989, 9.603, 8.041], [3.309, 3.599, 12.084], [9.394, 0.018, 7.241], [8.587, 1.24, 10.007], [4.714, 4.552, 9.687], [2.123, 1.965, 5.904], [7.512, 5.076, 10.964], [4.326, 0.587, 13.276], [6.063, 5.222, 10.262], [6.756, 10.362, 6.326], [8.835, 9.25, 5.057], [2.31, 7.432, 10.896], [4.028, 8.572, 12.558], [10.26, 2.956, 8.699], [2.582, 0.539, 6.491], [6.294, 7.138, 6.548], [3.002, 9.884, 10.434], [7.734, 7.048, 5.867], [7.554, 4.273, 12.386], [8.343, 4.084, 9.975], [8.892, 7.744, 12.035], [8.888, 2.424, 19.92], [2.805, 8.017, 17.673], [2.24, 2.377, 12.01], [10.331, 5.324, 7.479], [4.332, 3.399, 10.802], [0.928, 5.22, 9.858], [8.762, 2.68, 9.249], [8.068, 6.613, 11.169], [3.7, 4.014, 5.8], [5.869, 8.68, 9.041], [3.374, 10.484, 18.337], [1.79, 7.433, 22.122], [5.288, 0.75, 23.65], [0.04, 1.063, 21.824], [5.287, 3.557, 23.588], [1.907, 4.485, 16.318], [8.791, 2.183, 22.117], [5.223, 1.085, 18.465], [9.744, 5.075, 14.623], [1.788, 0.75, 23.645], [3.589, 3.927, 19.498], [0.447, 2.788, 14.277], [5.291, 8.81, 23.596], [5.291, 7.434, 22.127], [0.038, 9.246, 15.01], [1.71, 4.952, 19.452], [3.541, 10.098, 23.222], [1.797, 2.375, 19.956], [0.042, 10.1, 23.22], [8.786, 7.619, 20.007], [3.539, 1.064, 21.83], [8.79, 5.998, 23.647], [5.285, 5.996, 23.65], [7.044, 8.842, 21.645], [9.405, 3.657, 13.211], [0.04, 6.316, 21.828], [10.518, 3.832, 19.528], [5.165, 7.596, 19.759], [1.788, 5.996, 23.643], [3.539, 6.317, 21.827], [1.786, 3.557, 23.583], [7.039, 6.318, 21.835], [1.796, 8.07, 20.075], [3.533, 3.586, 21.633], [0.037, 4.846, 23.212], [6.354, 9.955, 17.619], [0.039, 8.837, 21.642], [1.77, 0.955, 16.144], [1.963, 1.415, 18.083], [3.536, 4.847, 23.214], [5.288, 2.182, 22.121], [5.316, 10.182, 19.932], [5.406, 4.846, 19.746], [7.041, 10.1, 23.226], [0.657, 10.235, 18.186], [1.788, 2.182, 22.114], [6.977, 9.071, 19.53], [1.793, 8.808, 23.591], [8.788, 3.558, 23.586], [0.035, 3.588, 21.629], [8.788, 6.391, 18.238], [5.514, 6.233, 18.122], [10.44, 8.858, 19.533], [3.687, 5.425, 18.036], [7.038, 3.591, 21.635], [7.04, 1.068, 21.836], [8.791, 8.809, 23.599], [7.14, 5.056, 17.876], [8.827, 4.96, 19.746], [7.038, 4.848, 23.219], [7.103, 3.692, 19.478], [3.565, 8.828, 19.457], [10.543, 7.53, 18.094], [8.794, 0.751, 23.647], [6.755, 8.509, 16.138], [3.696, 2.524, 17.99], [5.243, 2.391, 20.034], [5.424, 7.148, 16.352], [7.26, 0.455, 12.097], [3.548, 8.84, 21.64], [1.228, 7.147, 15.756], [8.791, 7.436, 22.128], [0.607, 0.585, 12.701], [8.296, 2.096, 13.838], [8.322, 8.262, 13.502], [7.145, 7.64, 18.144], [1.106, 1.146, 10.086], [10.257, 5.078, 17.626], [5.94, 2.08, 13.093], [9.184, 10.362, 13.664], [1.786, 6.088, 17.538], [0.231, 2.55, 17.878], [2.373, 1.391, 14.129], [8.254, 0.329, 15.736], [1.65, 9.162, 16.278], [8.944, 1.166, 17.97], [8.703, 10.066, 19.385], [6.938, 2.12, 18.167], [9.974, 7.204, 14.686], [5.72, 9.248, 14.584], [8.686, 2.814, 16.289], [0.15, 3.736, 16.046], [10.217, 2.88, 11.582], [8.505, 7.332, 16.081]]}, "run_times": ["melt and quench of 2 cells with the learned potential PET-MAD, 64 runs (166 atoms): 2,063 to 6,118 s each on 4 vCPUs (AMD EPYC, Intel Xeon).", "r²SCAN relaxation, 128 runs (166 atoms): 125 to 1,102 s each on 16 vCPUs (AMD EPYC, Intel Xeon).", "HSE06 single point, 4 runs (166 atoms): 423 to 1,475 s each on 16 vCPUs (AMD EPYC, Intel Xeon)."]}